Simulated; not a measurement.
{"formula": "Sc2CoSn6", "space_group": "Cmmm", "property": "orbital make-up of the electronic states", "method": {"name": "r²SCAN, with Löwdin's projections of the states", "program": "our DFT code", "known_error": "In our tests on 61 crystals, our DFT code and VASP agreed within 0.05 eV on a centre and 1 point on a share nine times in ten, but another choice of orbitals often changes a share by 10 to 60% of itself, and typically moves a centre by 0.1 eV, or by 0.3 for an early metal's d and 0.7 for a metal's p."}, "notes": ["Our DFT code projects the states on free atoms' orbitals, made orthogonal by Löwdin's method, and our own script averages over energy, so counts and shares are approximate.", "A shell's centre is the mean energy of the middle 80% of its filled states, over all its element's atoms, and its marks are the means around their 10% and 90% points. Its count includes its share of the bonds, so a formally empty shell has one too.", "Energies are from the Fermi level, and states are counted down to −12 eV, or −17 for Sc 3d, Sn 5s and Sn 5p. A shell may have gaps between its marks, so its centre is a mean and needn't be a level. Weight in a distant band can pull a mark far out, and the centre too.", "Densities of states are of both spins, and are converged to about 5%, except beside narrow peaks and in dips. Those at the Fermi level are averaged over about 0.1 eV, so beside a steep edge they take in its tail.", "The rest of the states lies in shells that aren't named, such as most elements' outer s, or in no orbital, as between the atoms. Most metals' empty p shells aren't projected on, so their neighbours' counts and shares take in part of that weight.", "The d shell of Sc is wide enough to take in part of the neighbours' states, so its weight in the filled states and at the Fermi level can be too high.", "These states are calculated without spin–orbit coupling, which would split Sn 5p.", "The remaining notes are on the crystal's structure and ground state.", "r²SCAN puts the magnetic metals Cr, Fe and Co too low in energy beside many of their compounds, so one that has been made can seem unstable, most of all where that element is among its competing phases. r²SCAN puts grey tin, the reference for Sn, about 0.1 eV per atom too far below white tin, the metal (against the real difference in Mehl et al., arXiv:2010.07168). So a metal's formation energy can be about 0.1 eV too high for each Sn atom, as our fit to measured intermetallics also finds, with a wide scatter. That changes its energy above the hull only where elemental Sn is a competing phase."], "values": {"filled_shells": {"Sc 3d": {"electrons_per_atom": 1.9, "centre_eV": -1.61, "lower_mark_eV": -5.6, "upper_mark_eV": -0.3}, "Co 3d": {"electrons_per_atom": 8.1, "centre_eV": -1.34, "lower_mark_eV": -3.0, "upper_mark_eV": -0.5}, "Sn 5s": {"electrons_per_atom": 1.4, "centre_eV": -7.4, "lower_mark_eV": -10.2, "upper_mark_eV": -2.8}, "Sn 5p": {"electrons_per_atom": 2.7, "centre_eV": -3.22, "lower_mark_eV": -7.9, "upper_mark_eV": -0.8}}, "states_at_the_fermi_level_per_eV_per_atom": 0.43, "mean_states_per_eV_per_atom_in_ranges_from_the_fermi_level": {"−1.5 to 0 eV": 0.89, "−0.3 to 0 eV": 0.53, "0 to 0.3 eV": 0.43, "0 to 1.5 eV": 0.45}, "shares_at_the_fermi_level_percent": {"Sn 5p": 39, "Sc 3d": 33, "Co 3d": 18, "Sn 5s": 6, "the rest": 4}, "states_at_the_fermi_level_per_eV_per_atom_of_its_element": {"Sc 3d": 0.65, "Co 3d": 0.7, "Sn 5s": 0.038, "Sn 5p": 0.25}}, "structure": {"cell": {"a": 4.241, "b": 22.128, "c": 4.276}, "sites": [["Sc", "4i", 0, 0.1791, 0], ["Co", "2c", 0.5, 0, 0.5], ["Sn", "4i", 0, 0.4294, 0], ["Sn", "4j", 0, 0.071, 0.5], ["Sn", "4j", 0, 0.2955, 0.5]], "relaxed_in": "r²SCAN", "starting_structure": "a calculated one, made by putting other elements into a structure from the Materials Project or the Crystallography Open Database and relaxing it with the learned potential PET-OMat"}, "ground_state": {"method": "r²SCAN", "program": "our DFT code", "energy_above_hull_meV_per_atom": 28, "magnetic_order": "none"}, "notes_on_the_results": {"notes": ["Within 1.5 eV of the Fermi level the density of states, per eV and atom and averaged over about 0.1 eV, is highest (1.49) at −1.10 eV. It stays above half of that from −1.63 to −0.58 eV, which reaches beyond those 1.5 eV. Within 1.5 eV of the Fermi level it is lowest (0.28) at +0.85 eV."]}, "run_times": {"this_property": ["Our DFT code, r²SCAN single point with density of states (9 atoms, 648 k-points, 3,840-point k-mesh for the density of states): 43 s on 16 vCPUs (AMD EPYC)."]}}